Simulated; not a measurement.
{"formula": "La2Rh4AgSn3", "space_group": "P-4m2", "property": "relaxed structure and formation energy", "method": {"name": "r²SCAN", "program": "dft", "known_error": "On alloys and other crystals with few anions or none in our tests, it missed measured formation enthalpies by 0.05 eV per atom and volumes by 1.5% on average. Its competing phases and elements may have used any of our builds. Put on one zero, their energies agreed within 0.13 meV per atom in nine of ten, but about one magnetic run in fifty ended in another state."}, "notes": ["A learned potential took the relaxation's first steps, and DFT finished it. No distortion of lower symmetry was looked for, except any that an order of spins or orbitals brings, so the crystal may be unstable against one.", "The values with spin–orbit coupling rest on a further run, with no atom moved. All the others leave it out.", "The hull is built from a list of measured and predicted phases of these elements, in the same method. Most of those were relaxed by a learned potential and then loosely by DFT, which in a few left the potential's cell as it was.", "In our tests the cohesive energies of 22 transition metals missed by 0.4 eV per atom on average, and a compound carries its elements' errors in proportion.", "The states at the Fermi level are averaged over about 0.1 eV.", "A label such as Rh1 counts that element's sites, in the structure's order.", "The formation energy is relative to double hcp La, fcc Rh, fcc Ag and grey Sn.", "Our list of phases has no other structure of this formula, so none was compared.", "r²SCAN puts grey tin, the reference for Sn, about 0.1 eV per atom too far below white tin, the metal (against the real difference in Mehl et al., arXiv:2010.07168). So a metal's formation energy can be about 0.1 eV too high for each Sn atom, as our fit to measured intermetallics also finds, with a wide scatter. That changes its energy above the hull only where elemental Sn is a competing phase."], "values": {"formation_energy_eV_per_atom": -0.686, "energy_above_hull_meV_per_atom": 52, "cohesive_energy_eV_per_atom": 4.91, "band_gap_eV": 0.0, "states_at_fermi_level_per_eV_per_atom": 0.5, "unenhanced_sommerfeld_coefficient_mJ_per_K2_per_mol_of_atoms": 1.18, "density_g_per_cm3": 8.93, "volume_Å3_per_atom": 21.45, "magnetic_order": "none", "formation_energy_with_spin_orbit_eV_per_atom": -0.685, "band_gap_with_spin_orbit_eV": 0.0, "states_at_fermi_level_with_spin_orbit_per_eV_per_atom": 0.51, "dimensions_of_bonding": 3, "is_polar": false, "nearest_neighbours_Å": {"Rh–Sn": 2.6, "Rh–Ag": 2.71, "La–Rh": 3.29}, "neighbours": {"La": "8 Rh (4 at 3.29 and 4 at 3.62 Å), 6 Sn (4 at 3.42 and 2 at 3.50 Å) and 2 Ag at 3.50 Å", "Rh1 and Rh2": "4 Sn at 2.60 Å, 4 Rh at 3.09 Å and 4 La at 3.62 Å", "Rh3": "3 Sn (1 at 2.60 and 2 at 2.71 Å), 2 Ag at 2.71 Å and 4 La at 3.29 Å", "Ag": "4 Rh at 2.71 Å, 4 Sn at 3.09 Å and 4 La at 3.50 Å [distorted cuboctahedron]", "Sn1": "4 Rh at 2.71 Å, 4 Ag at 3.09 Å and 4 La at 3.50 Å [distorted cuboctahedron]", "Sn2": "5 Rh at 2.60 Å and 4 La at 3.42 Å"}, "lowest_mixture_of_other_formulas": [{"formula": "LaRh3Sn2", "space_group": "P6mm", "share_of_atoms": 0.6, "formation_energy_eV_per_atom": -0.762, "structure_is_by_analogy": true}, {"formula": "LaRhSn", "space_group": "P-62m", "share_of_atoms": 0.3, "formation_energy_eV_per_atom": -0.937, "structure_is_from": "the Materials Project"}, {"formula": "Ag", "share_of_atoms": 0.1}], "energy_above_that_mixture_meV_per_atom": 52}, "structure": {"cell": {"a": 4.37, "c": 11.228}, "sites": [["La", "2g", 0, 0.5, 0.2569], ["Rh", "1a", 0, 0, 0], ["Rh", "1b", 0.5, 0.5, 0], ["Rh", "2g", 0, 0.5, 0.643], ["Ag", "1c", 0.5, 0.5, 0.5], ["Sn", "1d", 0, 0, 0.5], ["Sn", "2g", 0, 0.5, 0.8742]], "relaxed_in": "r²SCAN", "before_relaxation": {"source": "a calculated one from the Alexandria database", "space_group": "P-4m2", "cell": {"a": 4.326, "c": 11.634}, "sites": [["La", "2g", 0, 0.5, 0.2617], ["Rh", "1a", 0, 0, 0], ["Rh", "1b", 0.5, 0.5, 0], ["Rh", "2g", 0, 0.5, 0.6481], ["Ag", "1c", 0.5, 0.5, 0.5], ["Sn", "1d", 0, 0, 0.5], ["Sn", "2g", 0, 0.5, 0.8733]]}}, "notes_on_the_results": {"notes": ["No lower state came from starting with parallel or opposed spins."]}, "run_times": {"relaxation_and_ground_state": ["The learned potential PET-MAD, first guess at the structure, which DFT may not use (10 atoms): 18 s on 4 vCPUs (AMD EPYC).", "r²SCAN single point, 9 runs: from 12 s (10 atoms, 144 k-points, light settings) to 52 s (20 atoms, 72 k-points, spin-polarised, light settings) on 4 vCPUs (AMD EPYC), summing to 4.2 min.", "r²SCAN single point, 2 runs (20 atoms, 72 k-points, spin-polarised, light settings): 23 to 24 s each on 16 vCPUs (AMD EPYC).", "r²SCAN relaxation (10 atoms, 196 k-points, 6 steps): 15 s on 16 vCPUs (AMD EPYC).", "r²SCAN single point with band energies (10 atoms, 200 k-points, bands at 121 k-points): 12 s on 16 vCPUs (AMD EPYC).", "r²SCAN single point with density of states (10 atoms, 147 k-points, 1,176-point k-mesh for the density of states): 14 s on 16 vCPUs (AMD EPYC).", "r²SCAN+SOC single point with density of states (10 atoms, 147 k-points, 1,176-point k-mesh for the density of states): 41 s on 16 vCPUs (AMD EPYC).", "Together these used 52 vCPU-minutes."]}}